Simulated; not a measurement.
{"material": "amorphous Ge₆Se₆₀Te₃₄", "nominal_atomic_percent": {"Ge": 6.0, "Se": 60.0, "Te": 34.0}, "how_its_cells_were_made": "A learned potential (a NEP) cooled 6 melts of about 100 atoms (starting temperature 1200 K) at 0.7 K/ps, under 0.3 GPa, and another, PET-MAD, annealed them. VASP, in r²SCAN+rVV10 without spin, then relaxed each glass's atoms and volume at 0 K. The melts were cooled under a load, which was chosen to bring six trial glasses near their measured densities. So fast a quench leaves more disorder than a real glass has, and the composition may really crystallise or unmix.", "cell": "Number 4 of 6. One cell's values scatter about the glass's.", "atoms_in_the_cell": {"Ge": 6, "Se": 60, "Te": 34}, "structure": {"method": "A learned potential's quench, last relaxed in r²SCAN+rVV10 by our DFT code.", "cubic_cell_side_angstrom": 14.776, "positions_angstrom": {"Ge": [[11.7, 13.11, 13.03], [8.01, 1.08, 2.19], [5.08, 0.45, 7.86], [6.58, 1.64, 10.27], [13.98, 14.32, 3.83], [9.06, 13.61, 0.49]], "Se": [[13.78, 8.61, 4.03], [0.69, 8.47, 13.36], [7.81, 5.98, 7.99], [2.39, 8.4, 2.41], [8.44, 3.0, 10.8], [10.9, 12.16, 0.29], [5.28, 1.08, 12.19], [2.94, 14.2, 8.12], [10.07, 14.39, 11.83], [0.46, 1.29, 2.88], [14.36, 14.75, 9.67], [1.04, 4.75, 5.67], [4.12, 5.83, 5.13], [4.49, 8.31, 14.1], [5.08, 11.18, 3.79], [4.47, 9.64, 5.47], [14.72, 4.08, 12.78], [11.87, 7.63, 0.47], [14.01, 5.91, 8.75], [5.19, 2.68, 8.64], [5.48, 0.26, 5.53], [12.88, 12.68, 6.69], [12.98, 5.25, 3.11], [10.96, 14.13, 9.66], [2.13, 4.49, 2.73], [8.44, 9.43, 12.33], [13.65, 9.48, 8.32], [5.81, 1.65, 1.51], [10.18, 5.98, 7.88], [14.64, 14.08, 6.11], [11.88, 0.58, 3.92], [3.17, 5.37, 9.01], [12.49, 11.22, 11.81], [8.25, 9.55, 4.23], [12.08, 7.67, 11.6], [9.93, 5.9, 4.34], [2.78, 3.64, 0.59], [3.53, 13.79, 1.64], [7.58, 11.12, 11.02], [7.48, 13.11, 13.55], [13.54, 14.56, 13.46], [0.77, 10.71, 7.71], [9.57, 1.17, 0.36], [3.59, 12.25, 6.97], [6.87, 14.27, 9.13], [11.65, 4.17, 13.22], [13.61, 7.51, 7.0], [13.63, 1.8, 8.48], [14.24, 12.23, 2.72], [0.97, 6.49, 2.31], [11.85, 5.2, 11.11], [2.6, 7.0, 13.76], [8.64, 2.29, 4.19], [9.22, 11.7, 7.26], [5.53, 7.85, 10.51], [13.46, 4.59, 5.34], [1.53, 0.82, 10.98], [6.04, 4.69, 13.66], [8.02, 13.52, 2.63], [11.87, 3.46, 2.02]], "Te": [[2.63, 11.96, 3.2], [6.56, 9.64, 9.12], [8.13, 7.35, 0.77], [10.23, 8.87, 2.25], [9.17, 4.58, 13.66], [10.69, 13.58, 5.43], [11.42, 2.45, 9.78], [3.74, 12.34, 14.31], [5.48, 7.68, 1.69], [10.93, 11.46, 9.65], [0.64, 2.47, 14.54], [3.52, 11.92, 11.06], [10.03, 8.45, 10.47], [6.22, 11.26, 14.76], [0.43, 12.69, 13.91], [7.53, 6.55, 4.66], [4.22, 3.36, 12.44], [7.2, 5.55, 10.48], [1.26, 6.79, 9.94], [8.08, 0.5, 5.91], [1.91, 9.18, 4.85], [4.62, 6.8, 7.46], [1.84, 2.47, 6.46], [9.58, 4.72, 1.83], [1.3, 3.25, 10.68], [2.72, 1.29, 4.14], [5.87, 4.22, 1.5], [9.95, 9.56, 6.11], [10.68, 3.56, 7.35], [12.43, 10.67, 4.05], [3.34, 10.35, 8.78], [13.89, 9.19, 0.43], [5.99, 4.09, 4.79], [0.62, 11.78, 11.29]]}}, "density": {"method": "The volume that VASP's r²SCAN+rVV10 gave after the learned potential's quench.", "known_error": "It was about 4% under the measured density in 32 chalcogenide glasses and films.", "g_per_cm3": 4.9}, "thermal_conductivity": {"method": "Calculated by the harmonic theory of Allen and Feldman, in r²SCAN+rVV10 without spin, by our plane-wave PAW DFT code. That relaxed the cell's atoms again at its volume, to 0.003 eV/Å, and found its force constants by perturbation theory, at 300 eV and Γ. They were interpolated to 4×4×4 wavevectors. The long-ranged forces of the Born charges are left out in this cell, where the filled and empty levels at that k-point, which may be a defect's, lie within 0.5 eV, and the levels there are smeared by 0.05 eV. A mode's diffusivity sums its couplings to the others by the heat flux, and we gave that sum's delta function a Gaussian's standard deviation of 0.3 meV, which is four spacings of the lower half of the modes. The modes have Bose–Einstein statistics, and the structure is frozen at every temperature. Anharmonicity, the long free paths of sound waves, any electrons' heat and a film's interfaces are left out.", "known_error": "It usually reads low, and it failed its check on changes. For about 35 chalcogenide glasses and films at room temperature, it gave a median of about 0.75 of the measured value, and 0.6 to 1.15 for eight in ten. Most bulk selenides read about 0.7, as did Ge₂Sb₂Te₅, the best-measured film, while one laboratory's films and two Te-rich glasses mostly read high. It followed the changes among bulk Ge–Ga–Se glasses, but among like tellurides it did worse than assuming none. Other temperatures are unchecked, and many such glasses soften or crystallise below 600 K.", "cautions": ["Some of these results are doubtful; see the notes after them."], "at_300_k_w_per_m_k": 0.147, "along_x_y_and_z_at_300_k_w_per_m_k": [0.17, 0.131, 0.14], "by_temperature_w_per_m_k": {"100 K": 0.139, "150 K": 0.144, "200 K": 0.146, "250 K": 0.147, "300 K": 0.147, "400 K": 0.148, "500 K": 0.148, "600 K": 0.148}, "notes_on_the_results": {"cautions": ["In this cell, some interpolated modes away from Γ are imaginary, and are left out."]}}, "run_times": ["r²SCAN+rVV10 relaxation, perturbation theory and Allen–Feldman sums in our DFT code (100 atoms): 2,914 s on 16 vCPUs (AMD EPYC)."]}